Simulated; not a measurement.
{"formula": "RbPdPaS3", "space_group": "Cmcm", "property": "band gap", "method": {"name": "HSE06, without phonons or spin–orbit coupling, but for the values that name the coupling", "program": "dft", "known_error": "In our three tests on gaps that end in an empty f level, HSE06 without spin–orbit coupling lay 0 to 1.1 eV above the measured optical gap."}, "notes": ["HSE06's band edges were sought on its k-mesh, at points where the ground state's bands lie at or near their edges, and where its own levels pointed to a narrower gap. So a place that symmetry doesn't fix is usually taken from those bands, and is only rough.", "The change that spin–orbit coupling makes to the gap is from HSE06 made self-consistent with it.", "Coordinates of k are in the reciprocal axes of the conventional cell.", "The remaining notes are on the crystal's structure and ground state.", "Few compounds of Pa have been made, so a missing competing phase is likelier than usual."], "structure": {"cell": {"a": 4.003, "b": 14.313, "c": 10.155}, "sites": [["Rb", "4c", 0, 0.2563, 0.25], ["Pd", "4c", 0, 0.5375, 0.25], ["Pa", "4a", 0, 0, 0], ["S", "4c", 0, 0.9393, 0.25], ["S", "8f", 0, 0.377, 0.5446]], "relaxed_in": "r²SCAN+rVV10", "starting_structure": "a calculated one from the Alexandria database"}, "values": {"band_gap_eV": 1.59, "gap_type": "indirect", "valence_top_at": "zone-boundary point k = (0, 1, 0)", "conduction_bottom_at": "near k = (0.33, 1, 0)", "least_direct_gap_eV": 1.69, "least_direct_gap_at": "zone-boundary point k = (0, 1, 0)", "band_gap_with_spin_orbit_eV": 1.4, "least_direct_gap_with_spin_orbit_eV": 1.53}, "ground_state": {"method": "r²SCAN+rVV10", "program": "dft", "energy_above_hull_meV_per_atom": 0, "band_gap_eV": 0.76, "band_gap_with_spin_orbit_eV": 0.57, "magnetic_order": "none"}, "run_times": {"this_property": ["HSE06 single point with band energies, 2 runs (12 atoms): 55 s (20 k-points, bands at 2 k-points) and 2.5 min (81 k-points, bands at 5 k-points) on 16 vCPUs.", "HSE06+SOC single point with band energies (12 atoms, 20 k-points, bands at 2 k-points): 20 min on 16 vCPUs (Intel Xeon).", "Together these used 6.1 vCPU-hours."]}}